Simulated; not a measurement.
{"formula": "Sr3Cu2Ga4", "space_group": "C2/m", "property": "relaxed structure and formation energy", "method": {"name": "r²SCAN", "program": "dft", "known_error": "On alloys and other crystals with few anions or none in our tests, it missed measured formation enthalpies by 0.05 eV per atom and volumes by 1.5% on average. Its competing phases and elements may have used any of our builds. Put on one zero, their energies agreed within 0.13 meV per atom in nine of ten, but about one magnetic run in fifty ended in another state."}, "notes": ["A learned potential took the relaxation's first steps, and DFT finished it. No distortion of lower symmetry was looked for, except any that an order of spins or orbitals brings, so the crystal may be unstable against one.", "The hull is built from a list of measured and predicted phases of these elements, in the same method. Most of those were relaxed by a learned potential and then loosely by DFT, which in a few left the potential's cell as it was.", "In our tests the cohesive energies of 22 transition metals missed by 0.4 eV per atom on average, and a compound carries its elements' errors in proportion.", "The states at the Fermi level are averaged over about 0.1 eV.", "A label such as Sr1 counts that element's sites, in the structure's order.", "The formation energy is relative to fcc Sr (ferromagnetic in r²SCAN, unlike the real metal; the moments lower that metal by about 8 meV per Sr atom), fcc Cu and α-Ga.", "Our list of phases has no other structure of this formula, so none was compared."], "caution": "Some of these results are doubtful; see the notes after them.", "values": {"formation_energy_eV_per_atom": -0.385, "energy_above_hull_meV_per_atom": 51, "cohesive_energy_eV_per_atom": 3.11, "band_gap_eV": 0.0, "states_at_fermi_level_per_eV_per_atom": 0.43, "unenhanced_sommerfeld_coefficient_mJ_per_K2_per_mol_of_atoms": 1.02, "density_g_per_cm3": 5.04, "volume_Å3_per_atom": 24.5, "magnetic_order": "antiferromagnetic", "kind_of_order_is_decided_in_this_method": true, "net_moment_μB_per_formula_unit": 0.0, "dimensions_of_bonding": 3, "is_polar": false, "nearest_neighbours_Å": {"Cu–Ga": 2.49, "Sr–Cu": 3.34, "Sr–Ga": 3.34}, "neighbours": {"Sr1": "8 Ga (4 at 3.35, 2 at 3.38 and 2 at 3.40 Å) and 4 Cu at 3.36 Å", "Sr2": "4 Cu (2 at 3.34, 1 at 3.39 and 1 at 3.42 Å) and 8 Ga at 3.34 to 3.43 Å", "Cu": "3 Ga at 2.49 Å and 6 Sr at 3.34 to 3.42 Å", "Ga1": "2 Cu at 2.49 Å, 1 Ga at 2.55 Å and 6 Sr (1 at 3.35 and 5 at 3.38 Å)", "Ga2": "1 Cu at 2.49 Å, 2 Ga at 2.52 Å and 6 Sr at 3.34 to 3.43 Å"}, "lowest_mixture_of_other_formulas": [{"formula": "SrCu2Ga", "space_group": "R-3m", "share_of_atoms": 0.444, "formation_energy_eV_per_atom": -0.279, "structure_is_from": "the Materials Project"}, {"formula": "SrGa2", "space_group": "P6/mmm", "share_of_atoms": 0.37, "formation_energy_eV_per_atom": -0.602, "structure_is_from": "the Materials Project"}, {"formula": "Sr8Ga7", "space_group": "P2_13", "share_of_atoms": 0.185, "formation_energy_eV_per_atom": -0.481, "structure_is_from": "the Materials Project"}], "energy_above_that_mixture_meV_per_atom": 51}, "structure": {"cell": {"a": 11.779, "b": 4.293, "c": 8.832, "beta": 99.16}, "sites": [["Sr", "2a", 0, 0, 0], ["Sr", "4i", 0.3307, 0, 0.3341], ["Cu", "4i", 0.3888, 0, 0.7225], ["Ga", "4i", 0.0557, 0, 0.3875], ["Ga", "4i", 0.2787, 0, 0.9413]], "relaxed_in": "r²SCAN", "before_relaxation": {"source": "a calculated one from the Alexandria database", "space_group": "C2/m", "cell": {"a": 11.667, "b": 4.396, "c": 8.903, "beta": 102}, "sites": [["Sr", "2a", 0, 0, 0], ["Sr", "4i", 0.3302, 0, 0.3371], ["Cu", "4i", 0.3899, 0, 0.7232], ["Ga", "4i", 0.0521, 0, 0.3821], ["Ga", "4i", 0.275, 0, 0.9368]]}}, "notes_on_the_results": {"notes": ["The relaxed crystal is itself among the listed phases, one from Alexandria.", "Only some starts reach its moments, and DFT often gives such a metal moments that the real one lacks, so this one's may not be real."]}, "run_times": {"relaxation_and_ground_state": ["The learned potential PET-MAD, first guess at the structure, which DFT may not use (9 atoms): 13 s on 4 vCPUs (AMD EPYC).", "r²SCAN single point, 3 runs (9 atoms): from 12 s (160 k-points, light settings) to 15 s (48 k-points, spin-polarised) on 4 vCPUs (AMD EPYC), summing to 40 s.", "r²SCAN single point, 9 runs: from 8 s (9 atoms, 162 k-points, spin-polarised, light settings) to 47 s (9 atoms, 450 k-points, spin-polarised) on 16 vCPUs (AMD EPYC), summing to 2.9 min.", "r²SCAN relaxation, 3 runs (9 atoms): from 22 s (200 k-points, 9 steps) to 79 s (450 k-points, spin-polarised, 5 steps) on 16 vCPUs (AMD EPYC), summing to 2.1 min.", "r²SCAN single point with band energies (9 atoms, 450 k-points, bands at 282 k-points, spin-polarised): 2.8 min on 16 vCPUs (Intel Xeon).", "Together these used 2.1 vCPU-hours."]}}